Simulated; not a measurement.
{"formula": "Ni2PdSi4", "space_group": "R-3m", "property": "optical response and colour of a metal", "method": {"name": "r²SCAN", "program": "dft", "known_error": "In our tests on 21 metals, its reflectance near 633 nm missed the measured one by 4 percentage points in the median, but by 19 to 28 in copper, TiN and AuAl₂, and in an earlier test by 38 in VN."}, "notes": ["The spectrum is that of independent particles, without local fields or spin–orbit coupling. The free electrons' damping isn't calculated, but taken as 0.1 eV. The transitions between bands are smeared by 0.1 eV, and their lifetimes, which would smooth peaks and dips, are left out.", "A reflectance is a flat surface's at normal incidence, and the colour is that of its mirror reflection in daylight. They and ε are means over polarisations. The film is free-standing and has that mean ε, and the sunlight is AM1.5G. The sphere is far smaller than the wavelength, and a value for a range is a mean over photon energy. The dip is the lowest clear local minimum from 390 to 750 nm, and its place is only rough.", "The lowest plasmon is taken as the first energy at which ε₁ rises through zero with an ε₂ under 2, or under 5 if that zero is sharp. The strongest peak of energy loss can lie far higher. Over 8 eV ε₁ often grazes zero, so the plasmon can be many eV wide, and another zero could have counted. Its energy hasn't been tested against measurement."], "structure": {"cell": {"a": 3.672, "c": 24.405}, "sites": [["Ni", "6c", 0, 0, 0.1033], ["Pd", "3a", 0, 0, 0], ["Si", "6c", 0, 0, 0.1974], ["Si", "6c", 0, 0, 0.3953]], "relaxed_in": "r²SCAN", "starting_structure": "a calculated one from the Alexandria database"}, "values": {"unscreened_plasma_energy_of_free_electrons_eV": 6.09, "least_unscreened_plasma_energy_over_polarisations_eV": 3.11, "polarisation_of_plasmon_and_onset": "across c", "lowest_plasmon_eV": 19.33, "interband_onset_eV": null, "reflectance_percent": {"450 nm": 46, "550 nm": 47, "633 nm": 50, "650 nm": 51}, "permittivity_at_633_nm": {"ε1": 3.8, "ε2": 16}, "dip_in_reflectance": {"wavelength_nm": 500, "reflectance_percent": 44}, "interband_ε2": {"0.5 eV": 20, "0.75 eV": 16, "1 eV": 20, "1.25 eV": 14, "1.5 eV": 11, "2 eV": 15, "3 eV": 15, "5 eV": 9.5}, "colour_CIELAB": {"L*": 74, "a*": 3, "b*": 2, "C*": 3}, "sunlight_absorbed_by_an_opaque_piece_percent": 42, "daylight_through_a_10_nm_film_percent": 29, "width_of_hyperbolic_range_eV": 0.15, "absorption_of_a_small_sphere_in_water_um2_per_um3": {"400 to 700 nm": 15, "700 to 1350 nm": 5.7}, "mean_interband_ε2_from_800_to_2500_nm": 16}, "ground_state": {"method": "r²SCAN", "program": "dft", "energy_above_hull_meV_per_atom": 23, "magnetic_order": "none"}, "notes_on_the_results": {"notes": ["The free electrons' plasma energy is 6.09 eV (7.1 across c and 3.1 along c). The plasmon is given for light polarised across c, where the crystal conducts best. That polarisation's ε₁ first rises through zero at 2.30 eV, but with an ε₂ of 12 that is too damped to count as a plasmon. The lowest zero that is sharp, or has little loss, is the plasmon at 19.33 eV.", "Up to 8 eV, the mean ε₂ of the transitions between bands has a local peak of 16 at 3.5 eV. For light polarised across c, the ε₂ of the transitions between bands is already over 1 at 0.3 eV, the lowest energy that is looked at, so no onset is given. A clear window, in which it stays under 1 just above the plasmon, is looked for only where the plasmon lies under 5 eV.", "At 633 nm, by axis, ε is −2.3 + 12i across c and 16 + 22i along c.", "The absorption of a small sphere of it in water has no strong, clear peak between 0.5 and 5 eV, but rises to 54 μm² per μm³ by 5 eV. The sphere's plasmon needs ε₁ near −3.5 and a small ε₂.", "From 1.34 eV to 1.49 eV the crystal is hyperbolic: ε₁ is negative for one polarisation and positive for another, and in both larger in size than ε₂. The loss matters least at 1.38 eV, where ε is −17 + 14i across c and 12 + 10i along c. Its lower end is set by the positive ε₁, and just beyond it ε is 11 + 11i along c. Its upper end is set by the negative ε₁, and just beyond it ε is −12 + 13i across c."]}, "run_times": {"this_property": ["r²SCAN single point with independent-particle optics (7 atoms, 722 k-points, 46 empty bands): 39 min on 4 vCPUs (AMD EPYC)."]}}